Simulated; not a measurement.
{"material": "amorphous Sb₃₃Sn₁₅Se₅₂", "family": "selector and phase-change alloys", "design": {"base": "Se", "second": "Sn", "second_percent": 15, "third": "Sb", "third_percent": 33, "fourth": null, "fourth_percent": 0}, "nominal_atomic_percent": {"Sb": 33.0, "Se": 52.0, "Sn": 15.0}, "method": "One cell of this glass, which learned potentials quenched from the melt and DFT then relaxed. One cell's values scatter about the glass's. The melts were cooled under a load, which was chosen to bring six trial glasses near their measured densities. So fast a quench leaves more disorder than a real glass has, and the composition may really crystallise or unmix. VASP then calculated the cells in r²SCAN+rVV10 at one k-point, without spin. A cell counts as relaxed if no force is over 0.15 eV/Å. A learned potential proposes how the ions follow a strain or a field, and directions in which it slides are pinned. That can leave one cell's modulus a fifth too high. The moduli are Voigt's averages, an upper bound. Neighbours are counted within 0.4 Å of the sum of their covalent radii but not across four-membered rings, and their means are over the atoms. The mean bond length averages each kind of bond's median. The formation energy is from the elements' crystals and molecules, whose runs had their own cutoff and k-meshes, with no correction. The electrons' responses are plain r²SCAN's. The spectrum is of independent electrons on a finer mesh, with the empty bands raised by HSE06's shift. Tauc's line is fitted where α is 100,000 to 400,000 per cm. The index is at 1550 nm, from that spectrum alone. The index leaves out the defects' absorption, below the Tauc gap or under 0.25 eV in r²SCAN. A nearly gapless cell's index can be a fifth from the others'.", "check_against_measurements": {"summary": "Against measurements on chalcogenide films and glasses, this method's mean error, and its root-mean-square error in a change, were: density 3% low and 4% (32 cases, and 1 with no value); Young's modulus 14% low and 20% (32 cases); index 7% high and 11% (18 cases); dielectric constant κ 4% high and 24% (8 cases, and 2 with no value); Tauc gap 22% low and 29% (27 cases). Over amorphous materials of all sorts, they were 1% high and 2% for 50 bond lengths, and 1% high and 13% for 53 coordination numbers. Between like materials the Tauc gap did no better than predicting no change. There were too few cases to judge dielectric constant κ. No formation energy or thermal conductivity was compared.", "properties": {"density": {"bar": "met", "least_change_taken_as_resolved": "10%"}, "Young's modulus": {"bar": "missed, with an error in a change of 20%, against a bar of 13% and 44% for predicting no change", "least_change_taken_as_resolved": "22%"}, "refractive index": {"bar": "missed, with an error in a change of 11%, against a bar of 3.5% and 22% for predicting no change", "least_change_taken_as_resolved": "13%"}, "mean bond length": {"bar": "missed, with an error in a change of 2.7% among films, against a bar of 2% and 22% for predicting no change", "least_change_taken_as_resolved": "4%"}, "mean coordination number": {"bar": "missed, with an error in a change of 13% (15% among films), against a bar of 10% and 69% for predicting no change", "least_change_taken_as_resolved": "17%"}}, "failed": {"Tauc gap, between like materials": "an error in a change of 29%, against a bar of 9% and 24% for predicting no change"}}, "atoms_in_the_cell": {"Sb": 32, "Se": 51, "Sn": 15}, "density_g_per_cm3": 5.494, "youngs_modulus_gpa": 26.113, "mean_coordination": 2.776, "mean_bond_length_angstrom": 2.737, "formation_energy_ev_per_atom": -0.223, "refractive_index": 4.005, "tauc_gap_ev": 0.869, "bulk_modulus_gpa": 20.426, "shear_modulus_gpa": 10.146, "hse06_gap_between_levels_at_gamma_ev": 1.068, "failures": ["It gave no response to a field. Its Born charges missed their sum rule by over 0.1 e an atom, as a stalled run's can, and it is left out."], "structure_from_the_learned_potential": {"cubic_cell_side_angstrom": 14.142, "positions_angstrom": {"Sb": [[8.497, 12.738, 1.923], [5.119, 8.552, 12.993], [12.865, 4.642, 1.161], [7.575, 1.862, 13.248], [12.1, 11.694, 14.0], [6.542, 9.162, 3.435], [10.206, 0.31, 9.217], [11.12, 10.817, 9.739], [12.306, 13.691, 5.579], [11.786, 2.111, 6.962], [3.059, 7.948, 4.617], [7.421, 3.025, 8.356], [3.504, 1.82, 9.157], [7.388, 3.068, 4.112], [5.813, 5.342, 5.124], [9.026, 5.954, 0.471], [6.701, 9.835, 10.971], [10.022, 10.197, 2.277], [4.55, 6.401, 9.068], [9.181, 3.8, 6.216], [13.679, 1.318, 9.047], [4.675, 1.277, 3.099], [13.476, 3.667, 5.208], [4.758, 4.478, 13.197], [2.981, 10.895, 10.122], [1.987, 0.602, 5.762], [11.529, 0.901, 1.975], [13.882, 9.909, 9.311], [0.814, 5.906, 8.444], [2.28, 7.763, 0.911], [8.361, 11.132, 12.923], [8.216, 6.529, 6.376]], "Se": [[10.391, 5.98, 11.645], [12.99, 12.829, 2.13], [7.846, 5.885, 8.884], [13.201, 13.074, 12.036], [3.055, 13.347, 3.592], [1.941, 0.692, 10.961], [13.465, 6.674, 6.296], [10.831, 12.274, 7.375], [0.544, 7.5, 2.839], [0.307, 13.045, 6.934], [0.365, 5.765, 13.45], [6.109, 1.037, 5.298], [5.328, 8.822, 5.865], [3.06, 8.567, 11.333], [4.642, 4.448, 7.282], [6.341, 14.029, 0.243], [0.064, 9.885, 13.78], [8.447, 0.648, 7.333], [14.02, 1.432, 3.935], [8.534, 13.321, 10.898], [9.309, 2.789, 10.215], [3.927, 5.891, 1.725], [1.798, 10.088, 5.569], [3.075, 2.297, 0.465], [6.275, 11.776, 3.512], [12.357, 10.275, 4.622], [6.764, 11.361, 7.781], [5.736, 2.625, 11.496], [13.108, 3.503, 10.534], [3.59, 13.686, 7.766], [13.462, 7.461, 9.988], [10.092, 8.856, 8.435], [5.008, 12.091, 11.252], [8.408, 6.005, 3.03], [1.374, 2.648, 7.775], [11.353, 4.097, 3.805], [8.061, 9.209, 0.774], [6.295, 6.412, 12.181], [10.225, 13.942, 14.107], [13.569, 2.08, 14.091], [10.481, 3.654, 0.278], [11.416, 7.071, 1.226], [6.706, 3.763, 0.723], [9.588, 0.195, 3.679], [2.979, 4.886, 10.45], [3.625, 9.486, 2.513], [10.482, 9.713, 12.261], [2.585, 7.659, 7.795], [3.307, 3.139, 4.312], [2.786, 12.404, 0.117], [8.964, 9.512, 4.599]], "Sn": [[1.97, 4.131, 2.239], [1.253, 11.689, 12.307], [10.856, 4.806, 9.229], [6.395, 13.679, 9.133], [4.137, 0.239, 12.842], [1.31, 3.184, 12.38], [0.516, 10.285, 3.071], [8.451, 12.203, 5.765], [1.32, 0.206, 1.538], [12.617, 7.596, 12.713], [13.613, 9.216, 6.537], [8.906, 7.853, 10.553], [11.499, 1.974, 12.356], [4.73, 11.554, 5.948], [10.846, 6.811, 4.007]]}}, "structure_relaxed_by_dft": {"cubic_cell_side_angstrom": 14.315, "positions_angstrom": {"Sb": [[8.634, 12.789, 1.882], [5.36, 8.582, 13.09], [13.035, 4.667, 1.145], [7.694, 1.915, 13.5], [12.325, 11.828, 14.194], [6.616, 9.378, 3.413], [10.134, 0.453, 9.446], [11.266, 10.929, 9.816], [12.382, 13.844, 5.704], [11.879, 2.056, 7.176], [3.078, 8.077, 4.641], [7.409, 3.232, 8.483], [3.551, 1.859, 9.271], [7.326, 3.176, 4.21], [5.817, 5.541, 5.167], [9.131, 5.869, 0.417], [6.913, 9.954, 11.112], [10.158, 10.243, 2.4], [4.616, 6.434, 9.233], [9.186, 3.825, 6.288], [13.863, 1.33, 9.14], [4.584, 1.342, 3.215], [13.474, 3.607, 5.31], [4.866, 4.518, 13.275], [3.036, 10.943, 10.431], [1.898, 0.603, 5.869], [11.697, 0.86, 1.979], [14.091, 10.062, 9.454], [0.889, 6.107, 8.447], [2.257, 7.817, 0.917], [8.541, 11.194, 13.148], [8.295, 6.583, 6.401]], "Se": [[10.659, 5.98, 11.738], [13.275, 13.012, 2.159], [7.895, 6.088, 8.928], [13.506, 13.1, 12.231], [3.01, 13.547, 3.679], [2.089, 0.7, 11.065], [13.752, 6.851, 6.351], [10.827, 12.502, 7.504], [0.565, 7.51, 2.88], [0.235, 13.195, 7.031], [0.262, 5.742, 13.523], [6.035, 1.21, 5.419], [5.369, 9.021, 5.79], [3.215, 8.561, 11.528], [4.729, 4.555, 7.317], [6.43, 0.109, 0.498], [0.133, 9.961, 14.059], [8.287, 0.706, 7.595], [13.969, 1.431, 3.974], [8.46, 13.597, 11.138], [9.376, 2.934, 10.347], [3.914, 5.906, 1.66], [1.8, 10.237, 5.569], [3.155, 2.329, 0.362], [6.349, 12.001, 3.384], [12.496, 10.449, 4.797], [6.795, 11.5, 7.843], [5.879, 2.591, 11.686], [13.286, 3.528, 10.595], [3.674, 13.954, 7.694], [13.721, 7.597, 10.09], [10.294, 8.901, 8.578], [5.142, 12.051, 11.558], [8.525, 6.164, 2.965], [1.395, 2.69, 7.892], [11.428, 4.201, 3.832], [8.301, 9.252, 0.755], [6.45, 6.418, 12.224], [10.467, 14.03, 14.18], [13.736, 2.016, 14.184], [10.646, 3.611, 0.269], [11.606, 7.036, 1.143], [6.862, 3.945, 0.701], [9.734, 0.082, 3.648], [3.066, 4.873, 10.636], [3.593, 9.545, 2.495], [10.736, 9.882, 12.407], [2.722, 7.842, 7.934], [3.14, 3.219, 4.318], [2.844, 12.637, 0.247], [8.955, 9.704, 4.69]], "Sn": [[1.95, 4.123, 2.094], [1.368, 11.745, 12.658], [11.107, 4.792, 9.307], [6.348, 13.759, 9.336], [4.316, 0.222, 13.03], [1.324, 3.116, 12.482], [0.384, 10.33, 3.116], [8.54, 12.458, 5.893], [1.346, 0.278, 1.551], [12.747, 7.645, 12.833], [13.845, 9.405, 6.652], [9.123, 7.889, 10.734], [11.652, 1.963, 12.464], [4.855, 11.833, 5.938], [10.975, 6.911, 3.931]]}}, "run_times": ["melt and quench on a learned NEP in LAMMPS, and an anneal on PET-MAD-S 1.6, 6 runs (98 to 102 atoms): 1,102 to 1,351 s each on 4 vCPUs (AMD EPYC).", "r²SCAN+rVV10 relaxation in VASP, 5 runs (98 to 102 atoms): 437 to 1,344 s each on 16 vCPUs (AMD EPYC, Intel Xeon).", "r²SCAN response to a field in VASP, 2 runs (98 to 102 atoms): 2,811 to 2,894 s each on 16 vCPUs (AMD EPYC, Intel Xeon).", "r²SCAN+rVV10 force constants in VASP (102 atoms): 897 s on 16 vCPUs (AMD EPYC).", "r²SCAN+rVV10 elastic constants in VASP, 5 runs (98 to 102 atoms): 839 to 2,397 s each on 16 vCPUs (AMD EPYC, Intel Xeon).", "HSE06 levels in VASP, 3 runs (98 to 102 atoms): 176 to 334 s each on 16 vCPUs (AMD EPYC, Intel Xeon).", "r²SCAN optical spectrum in VASP, 3 runs (98 to 102 atoms): 360 to 477 s each on 16 vCPUs (AMD EPYC, Intel Xeon).", "r²SCAN response to a field in VASP, with no result: 5,291 s on 16 vCPUs (Intel Xeon)."]}